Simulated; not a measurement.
{"formula": "ErCoGe", "space_group": "Pnma", "property": "Bader charges", "method": {"name": "r²SCAN, with Bader's analysis of the density", "program": "our DFT code", "known_error": "In our tests on ten compounds of lanthanides with 4f in the core, our DFT code's charge on the lanthanide was 0.03 to 0.08 e higher than VASP's, and no other element's differed by more."}, "notes": ["A Bader charge is not an oxidation state: in a salt it's usually smaller, and in an alloy it also counts how the atoms share the space.", "Our own script averages the atoms' charges, and gives any maximum of the density on a bond between two like atoms of a non-metal or metalloid to those atoms.", "Electrons between the atoms, as in an electride, count as an atom's unless the density has a maximum there.", "The remaining notes are on the crystal's structure and ground state.", "Er is calculated as trivalent, with its 4f electrons held in the core, so their moment and levels are left out. Its PAW file is pslibrary's, regenerated with an added f projector that was set by agreement with VASP.", "r²SCAN can give a metal moments that are too large, or that the real one lacks, and can choose the wrong order."], "caution": "The crystal's structure or ground state is in some doubt; see the notes after the results.", "structure": {"cell": {"a": 6.873, "b": 4.207, "c": 7.137}, "sites": [["Er", "4c", 0.0137, 0.25, 0.2021], ["Co", "4c", 0.345, 0.25, 0.9372], ["Ge", "4c", 0.2055, 0.25, 0.6025]], "relaxed_in": "r²SCAN", "starting_structure": "a calculated one from the Materials Project"}, "values": {"mean_charges_e": {"Er": 1.52, "Co": -0.51, "Ge": -1.01}, "mean_basin_volumes_Å3": {"Er": 15.4, "Co": 15.5, "Ge": 20.7}}, "ground_state": {"method": "r²SCAN", "program": "our DFT code", "energy_above_hull_meV_per_atom": 0, "magnetic_order_without_4f_moments": "antiferromagnetic"}, "notes_on_the_results": {"notes": ["The remaining notes are on the crystal's structure and ground state.", "In its magnetic order, a distortion strains the crystal by up to 0.4% and shifts atoms by up to 0.01 Å, which is averaged out in the structure that is given."]}, "run_times": {"this_property": ["Our DFT code, r²SCAN single point with Bader charges (24 atoms, 216 k-points, spin-polarised): 2.2 min on 16 vCPUs (AMD EPYC)."]}}